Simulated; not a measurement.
{"formula": "Pt13B2", "space_group": "P-1", "property": "Bader charges", "method": {"name": "r²SCAN, with Bader's analysis of the density", "program": "our DFT code", "known_error": "In our tests on over 100 crystals, our DFT code's and VASP's mean charges of an element differed by 0.01 e in the median, and by about 0.3 e at most, in perchlorates, where our DFT code's match a calculation with all the electrons."}, "notes": ["Sites are numbered by element in the order of the structure's list, and are given only where an element's atoms differ by 0.05 e or more.", "A Bader charge is not an oxidation state: in a salt it's usually smaller, and in an alloy it also counts how the atoms share the space.", "Our own script averages the atoms' charges, and gives any maximum of the density on a bond between two like atoms of a non-metal or metalloid to those atoms.", "Electrons between the atoms, as in an electride, count as an atom's unless the density has a maximum there.", "The values leave out spin–orbit coupling."], "structure": {"cell": {"a": 5.322, "b": 6.13, "c": 7.285, "alpha": 98.58, "beta": 94.05, "gamma": 102.51}, "sites": [["Pt", "1a", 0, 0, 0], ["Pt", "2i", 0.0785, 0.387, 0.8464], ["Pt", "2i", 0.1582, 0.7664, 0.6915], ["Pt", "2i", 0.2313, 0.1557, 0.5479], ["Pt", "2i", 0.3063, 0.5478, 0.3854], ["Pt", "2i", 0.3868, 0.9184, 0.2307], ["Pt", "2i", 0.4695, 0.3115, 0.072], ["B", "2i", 0.2182, 0.2006, 0.2669]], "relaxed_in": "r²SCAN", "starting_structure": "a calculated one from the Alexandria database"}, "values": {"mean_charges_e": {"Pt": -0.1, "B": 0.64}, "charges_of_unlike_sites_e": {"Pt1": -0.07, "Pt2": -0.03, "Pt3": -0.12, "Pt4": -0.1, "Pt5": -0.1, "Pt6": -0.13, "Pt7": -0.12}, "mean_basin_volumes_Å3": {"Pt": 16.8, "B": 5.1}}, "ground_state": {"method": "r²SCAN", "program": "our DFT code", "energy_above_hull_meV_per_atom": 24, "magnetic_order": "none"}, "run_times": {"this_property": ["Our DFT code, r²SCAN single point with Bader charges (15 atoms, 420 k-points): 54 s on 16 vCPUs (AMD EPYC)."]}}